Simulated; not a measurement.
{"formula": "Fe(C4H4N8)(SCN)2·2H2O", "space_group": "P-1", "property": "Mössbauer parameters", "of": {"nucleus": "57Fe"}, "method": {"name": "r²SCAN+rVV10", "program": "dft", "known_error": "In our tests its isomer shifts missed 37 measured ones by 0.07 mm/s on average, and its splittings were typically a quarter off, but far more in FeSi, FeP and FeSe and where d orbitals are nearly degenerate."}, "notes": ["The parameters are for atoms at rest. Velocities are for the γ ray of 14.41 keV. The splitting has the sign of eQVzz, for the excited level's tabulated quadrupole moment Q of +160 mb (Stone, IAEA, INDC(NDS)-0833, 2021).", "The isomer shift is against α-iron, at room temperature, from the density at the nucleus by a straight line that is fitted to the measured shifts of 37 sites."], "caution": "The crystal's structure or ground state is in some doubt; see the notes after the results.", "values": {"sites": {"Fe": {"isomer_shift_mm_per_s": 0.43, "quadrupole_splitting_mm_per_s": 0.96, "Vzz_1e21_V_per_m2": 5.76, "asymmetry": 0.14, "Vzz_axis": "towards a neighbouring O"}}}, "structure": {"cell": {"a": 5.861, "b": 6.671, "c": 8.668, "alpha": 84.17, "beta": 82.53, "gamma": 70.99}, "sites": [["Fe", "1a", 0, 0, 0], ["C", "2i", 0.0681, 0.7643, 0.7222], ["C", "2i", 0.2396, 0.3575, 0.2497], ["C", "2i", 0.3174, 0.1649, 0.7449], ["O", "2i", 0.3054, 0.7701, 0.041], ["N", "2i", 0.0369, 0.353, 0.3462], ["N", "2i", 0.0559, 0.5608, 0.5139], ["N", "2i", 0.0624, 0.1729, 0.1467], ["N", "2i", 0.1742, 0.1158, 0.835], ["N", "2i", 0.2575, 0.249, 0.1295], ["H", "2i", 0.2295, 0.7998, 0.6717], ["H", "2i", 0.3614, 0.4392, 0.2735], ["H", "2i", 0.3279, 0.764, 0.1518], ["H", "2i", 0.4574, 0.7881, 0.9863], ["S", "2i", 0.4784, 0.7643, 0.3735]], "relaxed_in": "r²SCAN+rVV10", "starting_structure": "a measured one from the Crystallography Open Database"}, "ground_state": {"method": "r²SCAN+rVV10", "program": "dft", "energy_above_hull_meV_per_atom": 336, "magnetic_order": "none"}, "notes_on_the_results": {"notes": ["By Löwdin's projections, Fe's d orbitals hold 6.56 electrons, and dxy + dx²−y² − (dxz + dyz)/2 − dz² is +0.07, with z along the axis of Vzz. These counts move charge from anions to cations, so they compare only between sites with like neighbours, and to about 0.03 electron. A positive imbalance makes Vzz more positive, but uneven p orbitals, which aren't counted, often outweigh it.", "The remaining notes are on the crystal's structure and ground state.", "Its volume ends 8% smaller than in the measured structure from which it began. The calculation leaves out thermal and zero-point expansion.", "An atom of Fe has a shortest bond of 1.90 Å, against 2.11 in the starting structure. So it may have ended in a lower spin state than the real crystal's, and then the structure, moments and gap aren't the real one's.", "At its size, the gap in r²SCAN+rVV10 is typically 20 to 40% too narrow, by our tests, and can be under half the real one."]}, "run_times": {"this_property": ["r²SCAN+rVV10 single point with electric field gradients (29 atoms, 140 k-points): 19 s on 16 vCPUs (AMD EPYC).", "r²SCAN+rVV10 single point (29 atoms, 140 k-points): 24 s on 16 vCPUs (AMD EPYC).", "Together these used 11 vCPU-minutes."]}}